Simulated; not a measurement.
{"formula": "Ru2TiAl", "space_group": "P4/mmm", "property": "orbital make-up of the electronic states", "method": {"name": "r²SCAN, with Löwdin's projections of the states", "program": "our DFT code", "known_error": "In our tests on 61 crystals, our DFT code and VASP agreed within 0.05 eV on a centre and 1 point on a share nine times in ten, but another choice of orbitals often changes a share by 10 to 60% of itself, and typically moves a centre by 0.1 eV, or by 0.3 for an early metal's d and 0.7 for a metal's p."}, "notes": ["Our DFT code projects the states on free atoms' orbitals, made orthogonal by Löwdin's method, and our own script averages over energy, so counts and shares are approximate.", "A shell's centre is the mean energy of the middle 80% of its filled states, over all its element's atoms, and its marks are the means around their 10% and 90% points. Its count includes its share of the bonds, so a formally empty shell has one too.", "Energies are from the Fermi level, and states are counted down to −12 eV, or −17 for Ti 3d and Al 3p. A shell may have gaps between its marks, so its centre is a mean and needn't be a level. Weight in a distant band can pull a mark far out, and the centre too.", "Densities of states are of both spins, and are converged to about 5%, except beside narrow peaks and in dips. Those at the Fermi level are averaged over about 0.1 eV, so beside a steep edge they take in its tail.", "The rest of the states lies in shells that aren't named, such as most elements' outer s, or in no orbital, as between the atoms. Most metals' empty p shells aren't projected on, so their neighbours' counts and shares take in part of that weight."], "values": {"filled_shells": {"Ru 4d": {"electrons_per_atom": 7.5, "centre_eV": -2.21, "lower_mark_eV": -4.2, "upper_mark_eV": -0.6}, "Ti 3d": {"electrons_per_atom": 2.7, "centre_eV": -2.21, "lower_mark_eV": -4.0, "upper_mark_eV": -0.6}, "Al 3p": {"electrons_per_atom": 2.1, "centre_eV": -3.41, "lower_mark_eV": -6.4, "upper_mark_eV": -0.7}}, "states_at_the_fermi_level_per_eV_per_atom": 0.62, "mean_states_per_eV_per_atom_in_ranges_from_the_fermi_level": {"−1.5 to 0 eV": 1.16, "−0.3 to 0 eV": 0.72, "0 to 0.3 eV": 0.44, "0 to 1.5 eV": 0.21}, "shares_at_the_fermi_level_percent": {"Ru 4d": 54, "Ti 3d": 18, "Al 3p": 14, "the rest": 14}, "states_at_the_fermi_level_per_eV_per_atom_of_its_element": {"Ru 4d": 0.67, "Ti 3d": 0.46, "Al 3p": 0.35}}, "structure": {"cell": {"a": 3.035, "c": 6.015}, "sites": [["Ru", "2g", 0, 0, 0.2529], ["Ti", "1c", 0.5, 0.5, 0], ["Al", "1d", 0.5, 0.5, 0.5]], "relaxed_in": "r²SCAN", "starting_structure": "a calculated one from the Open Quantum Materials Database"}, "ground_state": {"method": "r²SCAN", "program": "our DFT code", "energy_above_hull_meV_per_atom": 9, "magnetic_order": "none"}, "notes_on_the_results": {"notes": ["Within 1.5 eV of the Fermi level the density of states, per eV and atom and averaged over about 0.1 eV, is highest (1.55) at −0.85 eV. Within 1.5 eV of the Fermi level it is lowest (0.079) at +0.95 eV.", "The remaining notes are on the crystal's structure and ground state.", "The crystal lies 9 meV per atom above another structure of this formula, one from the Materials Project in space group Fm-3m."]}, "run_times": {"this_property": ["Our DFT code, r²SCAN single point with density of states (4 atoms, 864 k-points, 5,324-point k-mesh for the density of states): 17 s on 4 vCPUs (AMD EPYC)."]}}